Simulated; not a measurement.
{"formula": "LiAg3HfTe4", "space_group": "P-43m", "property": "refractive index and optical absorption", "method": {"name": "r²SCAN+rVV10 by independent particles, moved to HSE06's gap, without excitons, local fields, phonons or spin–orbit coupling", "program": "dft", "known_error": "In our tests on 54 crystals with direct gaps over 1.2 eV, it missed the refractive index measured below the gap by 3% on average, while Abbe numbers were about a quarter too high, and absorption near the edge was often only half the measured."}, "notes": ["If p, d or f levels of Te form a band edge, spin–orbit coupling mixes them, which can brighten a weak or forbidden transition, though not one that parity forbids.", "The onsets share the error of HSE06's gap. In our tests on nine compounds of Cu with an early transition metal, HSE06 was usually too wide, by 0.3 eV on average, and in two such oxides of Ag it was within 0.25.", "Coordinates of k are in the reciprocal axes of the conventional cell.", "The remaining notes are on the crystal's structure and ground state.", "r²SCAN+rVV10 puts Cu's and Ag's filled d levels too high, so such a compound's gap is typically 0.6 to 1.1 eV too narrow, and can close.", "With spin–orbit coupling a gap in r²SCAN+rVV10 is usually too narrow, so it needn't be nearer the real one than the gap without."], "caution": "Some of these results are doubtful; see the notes after them.", "values": {"refractive_index_at_long_wavelengths": 2.65, "electronic_permittivity": 7.02, "refractive_index_at_589_nm": 2.95, "abbe_number": null, "onset_of_direct_absorption_at_1_per_μm_eV": 2.73, "onset_above_band_gap_eV": 0.39, "onset_of_direct_absorption_at_10_per_μm_eV": 2.98, "direct_absorption_at_589_nm_per_μm": 0, "efficiency_of_an_ideal_solar_cell_0.5_μm_thick_by_direct_absorption_percent": 6.8}, "structure": {"cell": {"a": 6.44}, "sites": [["Li", "1a", 0, 0, 0], ["Ag", "3c", 0, 0.5, 0.5], ["Hf", "1b", 0.5, 0.5, 0.5], ["Te", "4e", 0.2525, 0.2525, 0.2525]], "relaxed_in": "r²SCAN+rVV10", "starting_structure": "a calculated one from the Open Quantum Materials Database"}, "ground_state": {"method": "r²SCAN+rVV10", "program": "dft", "energy_above_hull_meV_per_atom": 37, "magnetic_order": "none"}, "notes_on_the_results": {"notes": ["Every transition is moved up by 0.50 eV, which makes the least direct gap 2.73 eV, as in HSE06. The band gap in HSE06 is 2.34 eV, and without phonons nothing is absorbed between the two.", "The transition across r²SCAN+rVV10's least direct gap, at a point near k = (0.12, 0.12, 0), is weak: its Kane energy 2|p|²/m is 0.16 eV, as a mean over polarisations. The first transition at that point whose mean Kane energy is 1 eV or more lies 0.44 eV higher.", "Up to 10 eV, the mean ε₂, smoothed by 0.1 eV, has peaks of 12 at 3.5 eV, 6.7 at 5.8 eV and 9.3 at 7.1 eV.", "The index rises by 0.3533 from 656 to 486 nm, for an Abbe number of 5.5, which doesn't count, since the crystal absorbs at or near those wavelengths.", "Sunlight (AM1.5G) offers 8.4 mA/cm² above the band gap of 2.34 eV, of which a film 500 nm thick on a mirror, with no reflection at its front, absorbs 3.7 by direct transitions. With only the radiative loss of a perfect absorber with that gap, a film's efficiency would be 6.8%. With so indirect a gap a real film also absorbs with a phonon's help, as silicon does, and could be far more efficient.", "Spin–orbit coupling, which is left out, narrows the least direct gap by 0.12 eV, and may move the onsets by as much."]}, "run_times": {"this_property": ["HSE06 single point with band energies (9 atoms, 32 k-points, bands at 3 k-points): 18 s on 16 vCPUs (Intel Xeon).", "r²SCAN+rVV10 single point with independent-particle optics (9 atoms, 54 k-points, 128 bands, k·p interpolation between the k-points): 27 s on 4 vCPUs (AMD EPYC).", "r²SCAN+rVV10 single point with independent-particle optics (9 atoms, 54 k-points, 1 k-point for the optics, 23 empty bands): 17 s on 4 vCPUs (AMD EPYC).", "Together these used 7.7 vCPU-minutes."]}}